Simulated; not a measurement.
{"material": "amorphous SiO₂/largely crystalline HfO₂ with an oxide layer of 75% Ta and 25% Mo", "family": "dipole layers between amorphous silica and largely crystalline hafnia", "design": {"dopant": "Mo", "codopant": "Ta", "share": 75}, "added_cations_1e14_per_cm2": {"Mo": 1.81, "Ta": 5.44}, "method": "Learned potentials made this structure. NEP89 quenched the two films, and PET-MAD relaxed them, and then, with every mass set to 25 u, melted the middle of the stack at 5000 K, held it at 3200 K for 4.5 ps, cooled it to 1400 K in 9 ps and then to 100 K, and relaxed it. r²SCAN at 500 eV (PAW, Γ point, dipole correction) then relaxed it for up to 12 steps, towards 0.12 eV/Å. Atoms tagged 0 stayed where the potentials put them, and those tagged 2 moved as one body. The undoped stacks' and crystalline oxides' values were calculated beforehand in the DFT code, with the same PAW files. A threshold shift is the vacuum step of a blank, which is the same stack with a layer of HfO₂, less this stack's.", "check_against_measurements": "This method missed its check: for six elements, differences between mean shifts were 0.32 V off, where 0.25 was allowed and predicting no change gives 0.44. That supports a large change's direction, and not its size. The other quantities are unchecked. No measured shift was compared for Mo.", "limits": "There is no silicon channel, gate metal or fixed charge, and the layer was put at the interface by hand. The potentials have no explicit long-range electrostatics. PET-MAD's energies favour large dipoles more than r²SCAN's do, so it probably exaggerates differences between layers. The slab's free faces can set its gap. The melt's height is fixed by an assumed volume for each oxide, which the added thickness mostly repeats.", "note": "This is one small glass. Its step scatters from glass to glass by 0.6 to 1.2 V, depending on the layer, so only the mean of many is a prediction. A state's shares are as the DFT code divides it among the atoms, and another division would give other shares.", "zero_of_the_shifts": "The blank only adds HfO₂ to HfO₂, which should shift nothing, yet its vacuum step lies 0.26 ± 0.05 V from that of the stack with no layer, for an unknown cause. So the zero of these shifts is unsure by about that much, and those from the blank were mostly more negative than the measured ones.", "threshold_shift_of_all_cells_V": {"mean": -0.332, "standard_error": 0.071, "cells": 123, "mean_from_the_stack_with_no_layer": -0.061}, "r2SCAN": {"vacuum_step_hafnia_less_silica_eV": -0.702, "slab_gap_eV": 3.03, "highest_filled_state_shares": {"O": 0.96, "Si": 0.0, "Hf": 0.04, "Mo": 0.0, "Ta": 0.0}, "lowest_empty_state_shares": {"O": 0.41, "Si": 0.0, "Hf": 0.05, "Mo": 0.5, "Ta": 0.05}, "threshold_shift_V": -0.975, "largest_force_left_eV_per_angstrom": 0.786, "dopants": {"Mo": {"effective_coordination_number": 3.93, "oxygen_bond_angstrom": 1.772, "share_of_its_oxygens_on_Si": 0.0, "share_of_its_oxygens_on_Hf": 0.75}, "Ta": {"effective_coordination_number": 4.87, "oxygen_bond_angstrom": 1.923, "share_of_its_oxygens_on_Si": 0.24, "share_of_its_oxygens_on_Hf": 0.56}}, "Si_O_Si_bridges": 45, "oxygens_on_one_Si": 6, "O_O_bonds": 0}, "structure_from_the_learned_potentials": {"cell_angstrom": [10.5, 10.5, 30.0], "elements": "O O O O Si O O Si Si Si O O Si O O O O Si Si O O O O O Si Si O Si O O O O O Si Si Si O Si Si Si Si O O O O O O Si O O O O O O O O O O Si Si Si O O Si O O Si O O O Si O O O Hf O O Hf O O O Hf O O Hf O Hf Hf O O O O Hf Hf Hf O O O Hf Hf O O O O O O O Hf Hf Hf Hf O O Hf Hf O O O O Hf O O Hf Hf O Hf O Hf O O O Hf O O O O O O Hf O O O O O O O O O O O Mo Ta O O O O Ta Mo O O O Ta Ta O O O O O O Ta Ta O O", "tags": "01001011111001110110111010011010100000000111001001101010000100000110111021211212122221222112111221122222221111111222111112112112121212122222121111111111111111111111111111111", "positions_angstrom": [[6.782, 2.084, 7.439], [9.536, 8.185, 10.532], [2.41, 1.189, 8.236], [6.141, 0.869, 5.199], [1.994, 7.633, 13.024], [6.708, 7.78, 6.467], [5.469, 7.212, 12.303], [0.036, 1.971, 10.832], [10.338, 4.929, 9.699], [6.688, 8.01, 11.642], [5.086, 7.611, 15.464], [4.824, 8.987, 5.32], [7.979, 6.825, 6.886], [1.901, 3.699, 12.093], [2.964, 7.562, 11.696], [0.92, 5.636, 10.708], [10.348, 5.186, 8.121], [2.523, 0.426, 9.704], [8.544, 7.133, 9.752], [9.706, 1.882, 7.841], [1.468, 1.229, 10.671], [8.034, 7.987, 12.598], [8.922, 5.6, 10.101], [5.014, 4.557, 7.636], [5.446, 0.36, 11.069], [10.426, 5.354, 6.505], [1.465, 5.712, 6.054], [0.998, 5.058, 12.25], [2.111, 9.405, 9.293], [2.702, 5.34, 8.331], [10.4, 3.363, 10.046], [10.083, 3.88, 5.949], [9.953, 4.784, 12.709], [9.359, 0.531, 8.676], [7.016, 2.098, 5.826], [4.957, 0.007, 5.927], [5.346, 5.989, 5.377], [6.513, 0.741, 8.296], [1.21, 9.049, 7.959], [5.143, 7.518, 5.987], [9.977, 2.309, 6.295], [7.049, 7.242, 10.281], [9.398, 10.092, 12.575], [1.656, 6.063, 13.323], [9.336, 6.486, 6.01], [7.905, 10.429, 8.314], [3.879, 0.321, 10.598], [2.366, 6.455, 7.204], [0.948, 1.643, 5.96], [6.13, 9.403, 11.082], [6.136, 1.162, 9.822], [7.331, 5.355, 7.075], [0.473, 8.198, 12.742], [8.602, 1.874, 5.486], [3.793, 3.685, 9.994], [1.222, 7.476, 7.75], [6.362, 3.542, 5.426], [3.753, 7.246, 6.85], [2.174, 0.802, 6.64], [4.238, 6.566, 11.46], [5.979, 4.816, 6.356], [10.334, 9.829, 8.235], [5.356, 10.391, 7.525], [4.13, 4.898, 8.952], [1.809, 9.721, 6.612], [4.008, 5.149, 12.182], [3.481, 3.735, 11.612], [3.577, 0.885, 5.82], [9.443, 0.943, 10.216], [4.568, 6.185, 9.895], [9.518, 8.537, 12.115], [8.545, 7.534, 8.205], [7.523, 5.52, 22.974], [10.233, 4.042, 19.769], [2.271, 6.639, 23.271], [2.252, 6.71, 21.154], [7.551, 4.478, 20.44], [9.273, 1.388, 23.272], [7.992, 9.946, 17.792], [7.521, 8.046, 22.782], [4.045, 0.49, 14.809], [4.021, 4.056, 24.371], [4.013, 2.799, 22.788], [5.771, 8.012, 24.734], [2.271, 1.39, 23.272], [0.22, 9.595, 17.953], [5.773, 6.638, 23.266], [4.02, 9.305, 24.369], [2.274, 5.205, 24.801], [2.671, 9.298, 16.952], [7.13, 2.075, 18.516], [0.518, 8.046, 22.785], [7.44, 8.234, 20.703], [2.106, 10.477, 18.546], [3.854, 2.56, 20.412], [5.774, 5.204, 24.795], [0.519, 2.796, 22.79], [5.216, 6.908, 18.29], [5.98, 0.278, 18.438], [5.772, 1.388, 23.271], [9.272, 2.76, 24.743], [2.269, 8.012, 24.74], [5.771, 10.452, 24.798], [2.272, 10.454, 24.799], [4.021, 0.273, 22.979], [7.521, 2.796, 22.787], [5.724, 1.829, 21.036], [9.522, 0.575, 17.419], [7.492, 2.564, 20.582], [0.571, 2.468, 20.623], [4.025, 6.396, 20.157], [8.454, 4.438, 15.07], [7.817, 7.086, 19.104], [0.521, 9.301, 24.37], [7.522, 9.3, 24.368], [9.272, 10.451, 24.799], [0.428, 1.364, 18.846], [1.821, 9.417, 20.135], [5.744, 6.96, 21.089], [9.202, 8.145, 17.934], [9.265, 6.604, 21.223], [7.522, 0.271, 22.981], [0.976, 3.096, 17.561], [7.658, 3.482, 16.692], [9.271, 8.009, 24.737], [0.588, 7.972, 20.652], [2.152, 3.128, 19.274], [7.523, 4.054, 24.367], [1.258, 3.262, 15.477], [9.27, 5.203, 24.797], [4.051, 0.939, 19.003], [0.522, 4.053, 24.374], [2.281, 1.557, 21.202], [5.77, 2.764, 24.739], [9.3, 8.962, 20.181], [0.522, 0.27, 22.98], [0.524, 5.518, 22.981], [2.27, 2.763, 24.744], [9.273, 6.637, 23.268], [4.013, 8.048, 22.785], [9.229, 1.668, 21.082], [4.02, 5.522, 22.98], [6.344, 9.68, 19.981], [8.415, 4.893, 17.885], [2.649, 7.073, 18.663], [1.5, 0.966, 13.846], [1.07, 5.03, 17.453], [4.26, 2.558, 12.315], [2.24, 1.499, 16.926], [6.446, 2.258, 15.489], [6.032, 6.746, 16.744], [8.942, 5.458, 19.6], [2.756, 8.512, 14.155], [4.298, 4.482, 20.128], [6.883, 3.373, 12.996], [9.944, 10.463, 15.547], [2.54, 1.992, 15.097], [1.608, 6.705, 17.214], [7.647, 7.45, 16.597], [8.869, 1.976, 14.473], [0.105, 7.49, 16.531], [5.509, 2.213, 13.824], [8.692, 3.586, 13.486], [10.445, 6.852, 19.014], [2.731, 6.531, 15.968], [10.017, 2.2, 12.371], [5.291, 9.798, 16.882], [5.876, 0.773, 12.613], [4.004, 3.091, 14.76], [3.925, 9.252, 15.594], [10.134, 0.708, 13.86], [6.125, 4.997, 16.457], [9.513, 2.587, 17.058]]}, "structure_after_r2SCAN": {"cell_angstrom": [10.5, 10.5, 30.0], "elements": "O O O O Si O O Si Si Si O O Si O O O O Si Si O O O O O Si Si O Si O O O O O Si Si Si O Si Si Si Si O O O O O O Si O O O O O O O O O O Si Si Si O O Si O O Si O O O Si O O O Hf O O Hf O O O Hf O O Hf O Hf Hf O O O O Hf Hf Hf O O O Hf Hf O O O O O O O Hf Hf Hf Hf O O Hf Hf O O O O Hf O O Hf Hf O Hf O Hf O O O Hf O O O O O O Hf O O O O O O O O O O O Mo Ta O O O O Ta Mo O O O Ta Ta O O O O O O Ta Ta O O", "tags": "01001011111001110110111010011010100000000111001001101010000100000110111021211212122221222112111221122222221111111222111112112112121212122222121111111111111111111111111111111", "positions_angstrom": [[6.782, 2.084, 7.439], [9.461, 8.217, 10.53], [2.41, 1.189, 8.236], [6.141, 0.869, 5.199], [1.915, 7.573, 12.953], [6.708, 7.78, 6.467], [5.394, 7.264, 12.257], [0.052, 1.942, 10.837], [10.35, 4.901, 9.685], [6.648, 7.986, 11.581], [5.069, 7.46, 15.25], [4.824, 8.987, 5.32], [7.979, 6.825, 6.886], [1.904, 3.661, 12.05], [2.882, 7.495, 11.624], [0.979, 5.604, 10.632], [10.348, 5.186, 8.121], [2.522, 0.408, 9.69], [8.534, 7.114, 9.748], [9.706, 1.882, 7.841], [1.481, 1.205, 10.671], [7.959, 7.983, 12.578], [8.949, 5.592, 10.094], [5.014, 4.557, 7.636], [5.441, 0.3, 11.011], [10.426, 5.354, 6.505], [1.465, 5.712, 6.054], [0.99, 5.014, 12.168], [2.11, 9.39, 9.285], [2.702, 5.34, 8.331], [10.404, 3.331, 10.04], [10.083, 3.88, 5.949], [9.925, 4.754, 12.505], [9.359, 0.531, 8.676], [7.016, 2.098, 5.826], [4.957, 0.007, 5.927], [5.346, 5.989, 5.377], [6.513, 0.741, 8.296], [1.21, 9.049, 7.959], [5.143, 7.518, 5.987], [9.977, 2.309, 6.295], [7.035, 7.131, 10.282], [9.322, 10.082, 12.628], [1.593, 6.007, 13.273], [9.336, 6.486, 6.01], [7.905, 10.429, 8.314], [3.881, 0.276, 10.552], [2.366, 6.455, 7.204], [0.948, 1.643, 5.96], [6.159, 9.361, 10.914], [6.131, 1.175, 9.815], [7.331, 5.355, 7.075], [0.398, 8.144, 12.696], [8.602, 1.874, 5.486], [3.797, 3.676, 9.975], [1.222, 7.476, 7.75], [6.362, 3.542, 5.426], [3.753, 7.246, 6.85], [2.174, 0.802, 6.64], [4.193, 6.549, 11.438], [5.979, 4.816, 6.356], [10.334, 9.829, 8.235], [5.356, 10.391, 7.525], [4.13, 4.898, 8.952], [1.809, 9.721, 6.612], [4.014, 5.123, 12.166], [3.487, 3.71, 11.59], [3.577, 0.885, 5.82], [9.45, 0.925, 10.221], [4.56, 6.183, 9.882], [9.444, 8.539, 12.122], [8.545, 7.534, 8.205], [7.41, 4.982, 22.817], [10.188, 3.64, 19.474], [2.158, 6.101, 23.114], [2.16, 6.184, 20.984], [7.492, 3.996, 20.187], [9.16, 0.849, 23.115], [7.821, 9.394, 17.776], [7.408, 7.508, 22.625], [4.016, 0.322, 14.741], [3.908, 3.517, 24.214], [3.9, 2.261, 22.631], [5.658, 7.474, 24.577], [2.158, 0.852, 23.115], [0.003, 9.296, 17.803], [5.66, 6.1, 23.109], [3.907, 8.766, 24.212], [2.161, 4.667, 24.644], [2.574, 9.055, 16.832], [7.3, 1.347, 18.554], [0.405, 7.507, 22.628], [7.354, 7.745, 20.562], [1.942, 10.128, 18.452], [3.742, 2.105, 20.301], [5.661, 4.665, 24.637], [0.406, 2.258, 22.632], [5.178, 6.47, 18.059], [5.876, -0.178, 18.486], [5.659, 0.85, 23.114], [9.159, 2.222, 24.585], [2.156, 7.474, 24.583], [5.658, 9.914, 24.64], [2.159, 9.916, 24.641], [3.908, -0.265, 22.821], [7.408, 2.258, 22.629], [5.629, 1.319, 20.851], [9.188, 0.298, 17.569], [7.411, 2.099, 20.48], [0.486, 2.105, 20.515], [3.962, 5.93, 19.992], [8.472, 4.499, 14.775], [7.767, 6.674, 18.925], [0.408, 8.763, 24.212], [7.409, 8.762, 24.21], [9.159, 9.912, 24.642], [0.301, 1.003, 18.764], [1.684, 8.96, 19.954], [5.67, 6.419, 20.934], [9.144, 7.748, 17.711], [9.192, 6.054, 21.044], [7.409, -0.267, 22.823], [0.814, 2.791, 17.516], [7.797, 3.329, 16.183], [9.158, 7.471, 24.58], [0.494, 7.49, 20.494], [2.041, 2.758, 19.235], [7.41, 3.516, 24.21], [0.981, 2.857, 15.325], [9.158, 4.665, 24.639], [3.914, 0.529, 18.912], [0.409, 3.514, 24.216], [2.136, 1.069, 21.038], [5.658, 2.225, 24.582], [9.216, 8.502, 20.166], [0.409, -0.269, 22.822], [0.411, 4.98, 22.823], [2.157, 2.225, 24.587], [9.161, 6.099, 23.11], [3.9, 7.51, 22.627], [9.16, 1.242, 20.946], [3.908, 4.984, 22.822], [6.12, 9.115, 19.953], [8.356, 4.572, 17.618], [2.62, 6.763, 18.525], [1.405, 0.582, 13.895], [1.271, 4.655, 17.237], [4.241, 2.498, 12.259], [2.192, 1.304, 16.898], [6.349, 2.02, 15.449], [5.963, 6.46, 16.48], [8.844, 5.038, 19.384], [2.698, 8.41, 14.075], [4.243, 4.017, 19.953], [6.796, 3.219, 12.951], [9.574, 10.417, 15.573], [2.426, 1.741, 15.07], [1.647, 6.384, 17.044], [7.608, 7.097, 16.375], [8.773, 2.072, 14.428], [0.136, 7.143, 16.355], [5.388, 2.038, 13.809], [8.638, 3.543, 13.227], [10.383, 6.435, 18.806], [2.819, 6.328, 15.826], [10.038, 2.149, 12.385], [5.219, 9.53, 16.815], [5.797, 0.623, 12.581], [3.864, 2.89, 14.725], [3.887, 9.062, 15.516], [10.024, 0.667, 13.959], [6.086, 4.762, 16.02], [9.386, 2.265, 16.979]]}, "run_times": ["melt and quench of 2 cells with the learned potential PET-MAD, 64 runs (173 atoms): 2,261 to 5,002 s each on 4 vCPUs (AMD EPYC, Intel Xeon).", "r²SCAN relaxation, 128 runs (173 atoms): 143 to 1,154 s each on 16 vCPUs (AMD EPYC, Intel Xeon).", "HSE06 single point, 4 runs (173 atoms): 465 to 1,065 s each on 16 vCPUs (AMD EPYC, Intel Xeon)."]}